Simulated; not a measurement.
{"formula": "C6H15Cl2N", "space_group": "P-1", "property": "relaxed structure and formation energy", "method": {"name": "r²SCAN+rVV10", "program": "dft", "known_error": "On molecular and organic crystals with hydrogen in our tests, none with a Hubbard U, it put 14 formation energies 0.1 eV per atom below their measured enthalpies, and made volumes 5% too small, on average. Its competing phases and elements may have used any of our builds. Put on one zero, their energies agreed within 0.13 meV per atom in nine of ten, but about one magnetic run in fifty ended in another state."}, "notes": ["The hull is built from a list of measured and predicted phases of these elements, in the same method. Most of those were relaxed by a learned potential and then loosely by DFT, which in a few left the potential's cell as it was.", "The formation energy leaves out zero-point energy, which matters with so much hydrogen, and in our tests those of compounds rich in N–H bonds lay 0.06 to 0.19 eV per atom below their measured enthalpies.", "The cohesive energy is relative to free atoms, and not to free molecules.", "An organic compound can lie far above the hull and still keep, since its bonds change only over high barriers.", "The groups are judged by their atoms' distances, and leave out bonds to metals.", "A label such as C1 counts that element's sites, in the structure's order.", "The formation energy is relative to graphite, H₂ molecules, N₂ molecules and Cl₂ molecules.", "Our list of phases has no other structure of this formula, so none was compared.", "In a crystal of molecules, the gap in r²SCAN+rVV10 was typically 35 to 45% narrower than by G₀W₀ in our tests."], "structure": {"cell": {"a": 6.884, "b": 7.973, "c": 8.6, "alpha": 67.61, "beta": 84.49, "gamma": 89.15}, "sites": [["C", "2i", 0.1524, 0.4267, 0.2875], ["C", "2i", 0.1692, 0.8572, 0.3846], ["C", "2i", 0.2307, 0.2516, 0.8756], ["C", "2i", 0.2725, 0.2601, 0.3092], ["C", "2i", 0.2997, 0.9864, 0.2371], ["C", "2i", 0.3205, 0.295, 0.0102], ["H", "2i", -0.0013, 0.3981, 0.2833], ["H", "2i", 0.0193, 0.8593, 0.3523], ["H", "2i", 0.0792, 0.2918, 0.8671], ["H", "2i", 0.0789, 0.1768, 0.1793], ["H", "2i", 0.1638, 0.4629, 0.3963], ["H", "2i", 0.1701, 0.8854, 0.4992], ["H", "2i", 0.2024, 0.5432, 0.1737], ["H", "2i", 0.2238, 0.7207, 0.4144], ["H", "2i", 0.2412, 0.1103, 0.8892], ["H", "2i", 0.2364, 0.1551, 0.4341], ["H", "2i", 0.2987, 0.948, 0.1281], ["H", "2i", 0.2947, 0.4366, 0.9911], ["H", "2i", 0.4297, 0.2879, 0.2926], ["H", "2i", 0.4505, 0.9891, 0.2655], ["H", "2i", 0.4773, 0.2715, 0.0081], ["N", "2i", 0.2318, 0.1788, 0.1835], ["Cl", "2i", 0.2083, 0.8159, 0.8479], ["Cl", "2i", 0.364, 0.3817, 0.6762]], "relaxed_in": "r²SCAN+rVV10", "before_relaxation": {"source": "a measured one from the Crystallography Open Database", "space_group": "P-1", "cell": {"a": 6.958, "b": 8.185, "c": 8.791, "alpha": 66.61, "beta": 86.11, "gamma": 89.83}, "sites": [["C", "2i", 0.1668, 0.4177, 0.2785], ["C", "2i", 0.1764, 0.8594, 0.3811], ["C", "2i", 0.2268, 0.2518, 0.8732], ["C", "2i", 0.2787, 0.252, 0.301], ["C", "2i", 0.2945, 0.9866, 0.2295], ["C", "2i", 0.3171, 0.2916, 0.0069], ["H", "2i", 0.0291, 0.3926, 0.2786], ["H", "2i", 0.0392, 0.8728, 0.3612], ["H", "2i", 0.0882, 0.2795, 0.872], ["H", "2i", 0.1014, 0.1751, 0.1737], ["H", "2i", 0.1881, 0.454, 0.3698], ["H", "2i", 0.2006, 0.8863, 0.4773], ["H", "2i", 0.2106, 0.5137, 0.1725], ["H", "2i", 0.2129, 0.7368, 0.4028], ["H", "2i", 0.2394, 0.1242, 0.8944], ["H", "2i", 0.2488, 0.1613, 0.4149], ["H", "2i", 0.2833, 0.9488, 0.1364], ["H", "2i", 0.2982, 0.4183, 0.987], ["H", "2i", 0.4185, 0.2814, 0.2877], ["H", "2i", 0.4318, 0.9805, 0.2539], ["H", "2i", 0.4574, 0.2723, 0.0009], ["N", "2i", 0.2309, 0.176, 0.1772], ["Cl", "2i", 0.2065, 0.8196, 0.8508], ["Cl", "2i", 0.3505, 0.3869, 0.6793]]}}, "values": {"formation_energy_eV_per_atom": -0.269, "energy_above_hull_meV_per_atom": 95, "cohesive_energy_eV_per_atom": 3.97, "band_gap_eV": 5.0, "gap_is_direct": false, "least_direct_gap_eV": 5.02, "density_g_per_cm3": 1.32, "volume_Å3_per_atom": 9.05, "magnetic_order": "none", "covalent_groups_of_non_metals_per_formula_unit": {"C6H15ClN": 1}, "dimensions_of_bonding": 0, "is_polar": false, "nearest_neighbours_Å": {"H–N": 1.06, "C–H": 1.09, "C–Cl": 1.8, "H–Cl": 2.01}, "neighbours": {"C1 and C2": "3 H at 1.09 Å and 1 C at 1.51 Å", "C3": "2 H at 1.09 Å (109° apart), 1 C at 1.51 Å and 1 Cl at 1.80 Å (C–C–Cl 107°)", "C4, C5 and C6": "2 H at 1.09 Å (108 to 109° apart), 1 N at 1.50 Å and 1 C at 1.51 Å (N–C–C 111 to 112°)", "H1, H2, H3, H5, H6, H7, H8, H9, H10, H11, H12, H13, H14 and H15": "1 C at 1.09 Å", "H4": "1 N at 1.06 Å, facing 1 Cl at 2.01 Å (N–H···Cl 176°)", "N": "1 H at 1.06 Å and 3 C at 1.50 Å", "Cl1": "1 H at 2.01 Å", "Cl2": "1 C at 1.80 Å"}, "lowest_mixture_of_other_formulas": [{"formula": "CH4", "space_group": "I-43m", "share_of_atoms": 0.521, "formation_energy_eV_per_atom": -0.258, "structure_is_from": "the Materials Project"}, {"formula": "NH4(HCl)3Cl", "space_group": "R3c", "share_of_atoms": 0.167, "formation_energy_eV_per_atom": -0.674, "structure_is_by_analogy": true}, {"formula": "NH4Cl", "space_group": "P-43m", "share_of_atoms": 0.167, "formation_energy_eV_per_atom": -0.706, "structure_is_from": "the Materials Project"}, {"formula": "C", "share_of_atoms": 0.146}], "energy_above_that_mixture_meV_per_atom": 95}, "measured": ["Measured at 200 K: a = 6.958 Å, b = 8.185 Å, c = 8.791 Å, α = 66.61°, β = 86.11° and γ = 89.83° (Muller et al., Zeitschrift für Kristallographie - New Crystal Structures, 2021; COD 8104843). The relaxed volume is 5.2% smaller. In the measured cell, the relaxed fractional coordinates put every atom but H within 0.16 Å of its measured place, and every H within 0.31 Å. A measured place of H is often rough, above all where it was found with X-rays, which hardly see H and put it too near the atom that it is bonded to."], "notes_on_the_results": {"notes": ["DFT reaches this structure both by itself and after a learned potential has taken the relaxation's first steps. No distortion of lower symmetry was looked for, except any that an order of spins or orbitals brings, so the crystal may be unstable against one.", "Its volume ends 5% smaller than in the measured structure from which it began. The calculation leaves out thermal and zero-point expansion.", "The strongest bonds, judged by their lengths, form separate C₆H₁₅NCl groups and single Cl atoms, and the shortest contact between those is H–Cl at 2.01 Å. Between atoms other than H it is N–Cl at 3.07 Å.", "The relaxed crystal is itself among the listed phases, and the Materials Project or the COD lists a sample in its space group.", "No moments survive from a start with parallel spins.", "The band gap is indirect, from the zone-boundary point k = (0.5, −0.5, 0) to a point near k = (0.24, −0.28, 0.05). At their nearest, the two edges' k-points lie 0.29 Å⁻¹ apart. The least direct gap lies at the zone-boundary point k = (0.5, −0.5, 0). Here k is in the reciprocal axes of the conventional cell."]}, "run_times": {"relaxation_and_ground_state": ["The learned potential PET-MAD, first guess at the structure, which DFT may not use (48 atoms): 29 s on 4 vCPUs (AMD EPYC).", "r²SCAN+rVV10 single point, 2 runs (48 atoms, 24 k-points, spin-polarised): 6 to 9 s each on 16 vCPUs (AMD EPYC).", "r²SCAN+rVV10 relaxation, 4 runs (48 atoms): from 8 s (18 k-points, 5 steps) to 25 s (24 k-points, 11 steps) on 16 vCPUs (AMD EPYC), summing to 65 s.", "r²SCAN+rVV10 single point with band energies, 3 runs (48 atoms, 24 k-points): from 8 s (bands at 15 k-points) to 17 s (bands at 108 k-points) on 16 vCPUs (AMD EPYC), summing to 37 s.", "Together these used 33 vCPU-minutes."]}}